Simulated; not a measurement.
{"formula": "YIrP", "space_group": "P6_3/mmc", "property": "relaxed structure and formation energy", "method": {"name": "r²SCAN", "program": "dft", "known_error": "On compounds other than oxides and halides in our tests, it missed measured formation enthalpies by 0.06 eV per atom and volumes by 1.6% on average. Its competing phases and elements may have used any of our builds. Put on one zero, their energies agreed within 0.13 meV per atom in nine of ten, but about one magnetic run in fifty ended in another state."}, "notes": ["A learned potential took the relaxation's first steps, and DFT finished it. No distortion of lower symmetry was looked for, except any that an order of spins or orbitals brings, so the crystal may be unstable against one.", "The values with spin–orbit coupling rest on a further run, with no atom moved. All the others leave it out.", "The hull is built from a list of measured and predicted phases of these elements, in the same method. Most of those were relaxed by a learned potential and then loosely by DFT, which in a few left the potential's cell as it was.", "In our tests the cohesive energies of 22 transition metals missed by 0.4 eV per atom on average, and a compound carries its elements' errors in proportion.", "The states at the Fermi level are averaged over about 0.1 eV.", "The formation energy is relative to hcp Y (ferromagnetic in r²SCAN, unlike the real metal; the moments lower that metal by about 40 meV per Y atom), fcc Ir and black P (measured enthalpies usually start from red P or else from white P, which lies higher)."], "values": {"formation_energy_eV_per_atom": -1.319, "energy_above_hull_meV_per_atom": 41, "cohesive_energy_eV_per_atom": 6.2, "band_gap_eV": 0.0, "states_at_fermi_level_per_eV_per_atom": 0.57, "unenhanced_sommerfeld_coefficient_mJ_per_K2_per_mol_of_atoms": 1.33, "density_g_per_cm3": 9.15, "volume_Å3_per_atom": 18.88, "magnetic_order": "none", "formation_energy_with_spin_orbit_eV_per_atom": -1.312, "band_gap_with_spin_orbit_eV": 0.0, "states_at_fermi_level_with_spin_orbit_per_eV_per_atom": 0.59, "dimensions_of_bonding": 3, "is_polar": false, "nearest_neighbours_Å": {"Ir–P": 2.3, "Y–Ir": 3.09}, "neighbours": {"Y": "6 Ir at 3.09 Å and 6 P at 3.09 Å [YP₆ octahedron, angles 80 to 100°]", "Ir": "3 P at 2.30 Å and 6 Y at 3.09 Å [IrP₃ trigonal plane]", "P": "3 Ir at 2.30 Å and 6 Y at 3.09 Å"}, "shortest_distances_of_other_pairs_Å": {"Y–Y": 3.99, "Ir–Ir": 3.99}, "lowest_mixture_of_other_formulas": [{"formula": "YIr2P", "space_group": "I4_1/amd", "share_of_atoms": 0.667, "formation_energy_eV_per_atom": -1.098, "structure_is_by_analogy": true}, {"formula": "YP", "space_group": "Fm-3m", "share_of_atoms": 0.333, "formation_energy_eV_per_atom": -1.872, "structure_is_from": "the Materials Project"}], "energy_above_that_mixture_meV_per_atom": 37}, "structure": {"cell": {"a": 3.988, "c": 8.223}, "sites": [["Y", "2a", 0, 0, 0], ["Ir", "2c", "1/3", "2/3", 0.25], ["P", "2d", "1/3", "2/3", 0.75]], "relaxed_in": "r²SCAN", "before_relaxation": {"source": "a calculated one from the Alexandria database", "space_group": "P6_3/mmc", "cell": {"a": 4.014, "c": 8.229}, "sites": [["Y", "2a", 0, 0, 0], ["Ir", "2c", "1/3", "2/3", 0.25], ["P", "2d", "1/3", "2/3", 0.75]]}}, "notes_on_the_results": {"notes": ["Through its 6 P, Y shares faces with 2 Y, edges with 6 Y and 6 Ir, and corners with 12 Y (Y–P–Y 136°) and 6 Ir. Through its 3 P, Ir shares edges with 6 Y, and corners with 6 Y and 6 Ir (Ir–P–Ir 120°).", "The crystal lies 41 meV per atom above another structure of this formula, one from Alexandria in space group P2_13. That structure has a formation energy of −1.360 eV per atom and 19.1 Å³ per atom, and is listed with 12 atoms in its primitive cell. On its own mesh of k-points, that structure's gap is zero in r²SCAN.", "No lower state came from starting with parallel or opposed spins."]}, "run_times": {"relaxation_and_ground_state": ["The learned potential PET-MAD, first guess at the structure, which DFT may not use (6 atoms): 11 s on 4 vCPUs (AMD EPYC).", "r²SCAN single point, 10 runs: from 7 s (6 atoms, 405 k-points, light settings) to 32 s (12 atoms, 243 k-points, spin-polarised, light settings) on 4 vCPUs (Intel Xeon), summing to 2.2 min.", "r²SCAN single point, 2 runs (12 atoms, 250 k-points, spin-polarised, light settings): 11 to 14 s each on 16 vCPUs (Intel Xeon).", "r²SCAN relaxation, 2 runs (6 atoms): 14 s (500 k-points, 5 steps) and 21 s (882 k-points, 4 steps) on 4 vCPUs (Intel Xeon).", "r²SCAN single point with band energies (6 atoms, 500 k-points, bands at 185 k-points): 14 s on 4 vCPUs (Intel Xeon).", "r²SCAN single point with density of states (6 atoms, 256 k-points, 2,048-point k-mesh for the density of states): 13 s on 4 vCPUs (Intel Xeon).", "r²SCAN+SOC single point with density of states (6 atoms, 256 k-points, 2,048-point k-mesh for the density of states): 8 s on 16 vCPUs (AMD EPYC).", "Together these used 23 vCPU-minutes."]}}